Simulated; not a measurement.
{"formula": "Rb2C6O4Br2·2H2O", "space_group": "P2_1/c", "property": "surface energy and band edges", "of": {"face": "(1 1 -1)", "termination": "Br (out of BrH), with half a plane of Rb2O2 at 0.42 Å, H (out of BrH) at 0.78 Å and OH at 1.08 Å beneath it as cut"}, "method": {"name": "r²SCAN+rVV10 on a slab, with HSE06 for the band edges that are marked so", "program": "dft", "known_error": "In our tests on ten faces, ionisation energies were on average 0.4 eV off in HSE06 and 0.8 in r²SCAN, and up to 1.1 and 1.7 too low (MgO), and seven faces' affinities 0.3 and 0.4 eV off on average, and up to 0.9 and 1.2; the surface energy is untested."}, "notes": ["The cut isn't flat, but goes round some atoms.", "The slab is bare and stoichiometric. A learned potential (PET-OMat) chose its cut and starting positions, from which r²SCAN+rVV10 relaxed it, with its middle held. A reconstruction may have been missed.", "The remaining notes are on the crystal's structure and ground state.", "The gap in r²SCAN+rVV10 is typically 20 to 30% too narrow, by our tests."], "caution": "The crystal's structure or ground state is in some doubt; see the notes after the results.", "values": {"surface_energy_J_per_m2": 0.26, "ionisation_energy_eV": 4.89, "electron_affinity_eV": 3.34, "ionisation_energy_hse06_eV": 5.29, "electron_affinity_hse06_eV": 3.0, "gap_at_face_eV": 1.55, "tensile_surface_stress_averaged_over_directions_N_per_m": 0.0, "outer_atoms_move_out_from_slab_middle_A": {"Br": 0.07}}, "structure": {"cell": {"a": 3.899, "b": 9.417, "c": 15.184, "beta": 100.51}, "sites": [["Rb", "4e", 0.1274, 0.1624, 0.2989], ["H", "4e", 0.4936, 0.0715, 0.7547], ["H", "4e", 0.4042, 0.1436, 0.6615], ["C", "4e", 0.3748, 0.643, 0.4956], ["C", "4e", 0.3737, 0.5667, 0.5744], ["C", "4e", 0.4899, 0.5877, 0.4202], ["O", "4e", 0.2721, 0.6147, 0.6423], ["O", "4e", 0.344, 0.0629, 0.6954], ["O", "4e", 0.4904, 0.6524, 0.3487], ["Br", "4e", 0.2231, 0.6649, 0.9915]], "relaxed_in": "r²SCAN+rVV10", "starting_structure": "a measured one from the Crystallography Open Database", "slab": {"atoms": 240, "thickness_A": 21.6, "surface_cell": {"a": 10.19, "b": 14.97, "gamma": 91.7}}}, "ground_state": {"method": "r²SCAN+rVV10", "program": "dft", "energy_above_hull_meV_per_atom": 250, "magnetic_order": "none"}, "notes_on_the_results": {"notes": ["The cut breaks 7.9 Rb–O (2.85 to 3.15 Å) and 2.6 Rb–Br (3.69 Å) bonds per nm², besides 1.3 Rb–O (3.22 Å) contacts and 1.3 H···O (1.98 Å) hydrogen bonds, for the two new faces together.", "Another cut of this face gives 0.31 J/m².", "The remaining notes are on the crystal's structure and ground state.", "Its volume ends 5% smaller than in the measured structure from which it began."]}, "run_times": {"this_property": ["The learned potential PET-OMat, first guess at the structure, which DFT may not use (40 atoms): 20 s on 4 vCPUs (AMD EPYC).", "The learned potential PET-OMat, screening and relaxations of candidate slabs, 4 runs: from 3.4 min (at most 128 atoms, 1 face) to 21 min (at most 128 atoms, 9 faces) on 16 vCPUs (AMD EPYC), summing to 49 min.", "r²SCAN+rVV10 relaxation in a fixed cell, 10 runs (cell with vacuum): from 63 s (80 atoms, 5 k-points, 10 steps) to 5.2 min (240 atoms, 4 k-points, 7 steps) on 16 vCPUs (Intel Xeon), summing to 26 min.", "r²SCAN+rVV10 single point, 18 runs: from 11 s (40 atoms, 42 k-points) to 3.7 min (240 atoms, 4 k-points, cell with vacuum) on 16 vCPUs (Intel Xeon), summing to 22 min.", "r²SCAN+rVV10 single point with band energies, 7 runs: from 8 s (40 atoms, 24 k-points, bands at 1 k-point) to 9.7 min (200 atoms, 6 k-points, bands at 12 k-points, cell with vacuum) on 16 vCPUs (Intel Xeon), summing to 29 min.", "HSE06 single point with band energies (40 atoms, 24 k-points, bands at 1 k-point): 52 s on 32 vCPUs (Intel Xeon).", "HSE06 single point, 5 runs (cell with vacuum): from 2.6 min (80 atoms, 4 k-points) to 5.4 min (160 atoms, 2 k-points) on 16 vCPUs (Intel Xeon), summing to 22 min.", "Together these used 40 vCPU-hours.", "These runs were for 5 cuts of its faces together."]}}